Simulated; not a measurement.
{"material": "Pm-3m ZrIr₃(100) on I-4 Ni₃P(110)", "family": "joints between two conductors", "design": {"substrate": "Ni3P", "film": "ZrIr3", "fit": 1}, "method": "One abrupt interface between two stoichiometric slabs in vacuum, at 0 K, with the film strained to the substrate. Indices are on the axes of each space group's standard setting. Each crystal was relaxed beforehand in r²SCAN+rVV10 in VASP. The learned potential PET-MAD ranked its faces and endings, and with D3 chose the arrangement, and but for magnetic metals and some other magnets set the film's thinning and inner displacements and each slab's far face, which DFT holds as they are. r²SCAN+rVV10 in our DFT code (PAW, 480 eV, dipole correction) relaxed up to 6 Å on each side of the interface, and the same atoms of each slab alone, for up to three pairs of endings. The values are those of the pair with the highest work of separation less the cost of its two cuts, which is the potential's less what the bare slabs gain in DFT.", "check_against_measurements": {"summary": "The works were compared with published values for 30 pairs. The 6 pairs of solid elements, whose values rest on estimated surface energies, were 0.27 J/m² off (root mean square), but the 24 of a metal on a carbide, nitride or boride, mostly measured as liquid drops and then raised by 28% (the median by which the solid metals' calculated surface energies exceed their liquids' measured surface tensions), were 1.3 J/m² too high on average, and their differences hardly beat predicting none (1.15 against 1.26 J/m²). The work functions of 41 faces, nearly all of elements, were 0.31 eV off, and 0.11 eV too low on average. Works between other compounds, and the distance, are unchecked. About a fifth of the library was added after this comparison: most of its magnets, ordered alloys and semimetals, every crystal of over 24 atoms, and those with Pr, Nd or a noble gas.", "properties": {"work of separation": {"bar": "missed, with an error in a change of 1.18 J/m², against a bar of 0.45 and 1.44 for predicting no change", "least_change_taken_as_resolved": "1.45 J/m²"}, "contact potential": {"bar": "missed, with an error in a change of 0.41 eV, against a bar of 0.30 and 0.82 for predicting no change", "least_change_taken_as_resolved": "0.45 eV"}}}, "warnings": ["Nothing tests how far the two crystals would react in time, or whether this interface could be grown. Other faces, endings or oxygen contents can give very different values."], "substrate": {"formula": "Ni3P", "space_group": "I-4", "lattice_lengths_A": [8.844, 8.844, 4.317], "face": "(110)", "cells_in_the_ending": 1, "outer_planes_before_relaxing": "Ni₂, NiP at 0.4 Å, P at 1.0 Å, Ni at 1.3 Å", "on_the_relaxed_bare_face": "each element's outermost atom lies at a depth of 0.0 Å for Ni and 0.1 Å for P", "bare_work_function_eV": 4.89}, "film": {"formula": "ZrIr3", "space_group": "Pm-3m", "lattice_lengths_A": [3.943, 3.943, 3.943], "face": "(100)", "cells_in_the_ending": 1, "outer_planes_before_relaxing": "ZrIr, Ir₂ at 2.0 Å", "on_the_relaxed_bare_face": "each element's outermost atom lies at a depth of 0.0 Å for Zr and 0.1 Å for Ir", "note": "The lattice lengths are the unstrained crystal's, and the bare levels the strained film's.", "bare_work_function_eV": 4.71}, "fit": "5 cells of ZrIr₃(100) on 3 of Ni₃P(110), with [012] along [1-13], in 81.0 Å² and 156 atoms; the film is strained by +3.9% and +0.3% in the plane and −1.5% along its normal", "values": {"work_of_separation_J_per_m2": 3.96, "shortest_distance_across_A": 2.3, "contact_potential_eV": -0.18}, "standard_errors": {"work_of_separation_J_per_m2": 0.03, "contact_potential_eV": 0.22}, "definitions": {"work_of_separation_J_per_m2": "The energy to part the interface into two relaxed slabs, with the film still strained.", "shortest_distance_across_A": "The shortest distance between an atom of the substrate and one of the film.", "contact_potential_eV": "The film's work function less the substrate's, on the bare faces that join.", "standard_errors": "Rough allowances for tied endings, a field in a slab, charge in r²SCAN's bands or a semimetal's gap on the k-mesh. They aren't statistical, and leave out the method's own error."}, "search": ["the learned potential PET-MAD, with D3's dispersion, relaxed 32 placings of 2 pairs of endings, and has a work of separation of 4.20 J/m² for this one", "Ni₃P ends, before relaxing and in one cell of its face, in Ni₂, NiP at 0.4 Å, P at 1.0 Å, Ni at 1.3 Å", "ZrIr₃ ends, before relaxing and in one cell of its face, in ZrIr, Ir₂ at 2.0 Å"], "other_endings": ["in the same DFT with ZrIr₃ ending in Ir₂, ZrIr at 2.0 Å, which ranks 0.10 J/m² behind: contact potential +0.26 eV and work of separation 3.90 J/m², with a bare work function of 5.15 eV for ZrIr₃ and Ir–P nearest across (its joined cell's furthest atom, of Ni, moved 0.50 Å)", "another pair of endings ties with the first, in this ranking or in the potential's alone, so its values could have come first"], "bonding": "shortest distance across 2.30 Å (Ir–P, the film's atom first); contacts within 1.17 times their covalent radii and 0.7 Å of both atoms' shortest: Ir–P 3.7 per nm² at 2.30–2.45 Å, Ir–Ni 14.8 per nm² at 2.35–2.99 Å, Zr–Ni 17.3 per nm² at 2.46–3.19 Å, Zr–P 6.2 per nm² at 2.80–3.13 Å", "structure": {"cell_A": [[6.475, 6.254, 0.0], [-6.475, 6.254, 0.0], [0.0, 0.0, 35.84]], "symbols": "Ni Ni P Ni P Ni Ni Ni Ni Ni Ni P Ni P Ni Ni Ni Ni P Ni P Ni Ni Ni Ni Ni Ni P Ni P Ni Ni Ni Ni P Ni P Ni Ni Ni Ni Ni Ni P Ni P Ni Ni Ni Ni P Ni P Ni Ni Ni Ni Ni Ni P Ni P Ni Ni Ni Ni P Ni P Ni Ni Ni Ni Ni Ni P Ni P Ni Ni Ni Ni P Ni P Ni Ni Ni Ni Ni Ni P Ni P Ni Ni Ir Ir Zr Ir Ir Ir Zr Ir Ir Ir Zr Ir Ir Ir Zr Ir Ir Ir Zr Ir Ir Ir Zr Ir Ir Ir Zr Ir Ir Ir Zr Ir Ir Ir Zr Ir Ir Ir Zr Ir Ir Ir Zr Ir Ir Ir Zr Ir Ir Ir Zr Ir Ir Ir Zr Ir Ir Ir Zr Ir", "substrate_atoms": 96, "positions_from_the_learned_potential_A": [[-5.28, 5.36, 6.7], [2.18, 9.21, 6.75], [-3.13, 4.74, 6.87], [1.1, 6.92, 6.98], [-1.04, 7.45, 7.3], [0.1, 9.29, 7.78], [0.01, 11.84, 8.77], [-4.33, 4.32, 8.83], [2.15, 8.19, 9.13], [-0.01, 6.96, 9.26], [0.04, 9.59, 10.16], [-3.32, 5.22, 10.49], [-5.48, 5.62, 11.07], [-1.0, 7.9, 11.02], [2.14, 9.71, 11.39], [1.18, 7.3, 11.45], [-3.12, 5.22, 12.74], [-0.02, 9.08, 12.75], [1.17, 10.88, 13.13], [-1.19, 6.92, 13.13], [0.98, 7.32, 13.69], [2.2, 9.19, 14.02], [-4.26, 5.57, 14.88], [-0.05, 10.64, 14.97], [-0.04, 8.27, 15.32], [2.1, 6.93, 15.46], [2.25, 9.6, 16.37], [-5.38, 5.26, 16.68], [-3.2, 5.72, 17.54], [1.2, 8.01, 17.45], [-0.01, 9.83, 17.35], [-0.96, 7.5, 17.45], [3.35, 5.36, 6.7], [-2.14, 9.21, 6.75], [-0.97, 10.99, 6.87], [-3.21, 6.92, 6.98], [1.12, 1.2, 7.3], [2.26, 3.03, 7.78], [2.17, 5.59, 8.77], [4.3, 4.32, 8.83], [-2.17, 8.19, 9.13], [-4.33, 6.96, 9.26], [2.2, 3.34, 10.16], [5.31, 5.22, 10.49], [3.16, 5.62, 11.07], [1.16, 1.64, 11.02], [-2.18, 9.71, 11.39], [-3.14, 7.3, 11.45], [-0.98, 11.48, 12.74], [2.13, 2.82, 12.76], [3.31, 4.63, 13.13], [-5.49, 6.91, 13.13], [-3.33, 7.33, 13.72], [-2.12, 9.18, 14.0], [4.26, 5.59, 14.88], [2.08, 4.3, 14.98], [-4.37, 8.21, 15.45], [-2.18, 6.91, 15.51], [-2.17, 9.57, 16.36], [3.08, 5.1, 16.73], [5.23, 5.57, 17.17], [-3.19, 7.93, 17.32], [2.09, 3.45, 17.7], [-5.38, 7.23, 17.68], [-0.96, 5.36, 6.7], [0.02, 2.96, 6.75], [1.19, 4.74, 6.87], [5.42, 6.92, 6.98], [3.28, 7.45, 7.3], [-2.06, 3.03, 7.78], [-2.15, 5.59, 8.77], [-0.02, 4.32, 8.83], [-0.01, 1.93, 9.13], [4.3, 6.96, 9.26], [-2.12, 3.34, 10.16], [0.99, 5.22, 10.49], [-1.16, 5.62, 11.07], [3.32, 7.9, 11.02], [-0.02, 3.45, 11.39], [-0.98, 1.04, 11.45], [1.16, 5.23, 12.75], [-2.16, 2.82, 12.76], [-0.99, 4.63, 13.16], [3.13, 6.93, 13.11], [5.31, 7.3, 13.7], [0.03, 2.92, 14.04], [-0.01, 5.6, 14.93], [-2.16, 4.31, 15.03], [4.26, 8.2, 15.36], [0.01, 0.7, 15.5], [0.05, 3.32, 16.42], [-1.13, 5.21, 16.8], [0.95, 5.76, 17.33], [-1.02, 1.55, 17.31], [-2.16, 3.36, 17.49], [3.35, 7.13, 17.46], [-3.02, 5.85, 29.14], [-0.43, 4.61, 29.14], [-1.08, 6.48, 27.31], [-2.37, 3.98, 27.36], [-3.02, 5.86, 25.38], [-0.43, 4.61, 25.37], [-1.11, 6.49, 23.46], [-2.37, 3.98, 23.45], [-3.1, 5.89, 21.49], [-0.39, 4.59, 21.54], [-1.08, 6.36, 19.66], [-2.43, 4.01, 19.75], [-0.43, 10.86, 29.14], [2.16, 9.61, 29.14], [-4.97, 5.23, 27.31], [0.22, 8.98, 27.36], [-0.43, 10.86, 25.38], [2.16, 9.61, 25.37], [-4.99, 5.26, 23.46], [0.2, 8.98, 23.44], [-0.45, 10.85, 21.43], [2.11, 9.64, 21.54], [-5.05, 5.13, 19.52], [0.23, 8.86, 19.6], [-1.73, 2.1, 29.14], [0.86, 0.86, 29.14], [0.22, 2.73, 27.31], [5.4, 6.48, 27.36], [-1.72, 2.1, 25.38], [0.86, 0.85, 25.37], [0.25, 2.71, 23.46], [5.4, 6.47, 23.43], [-1.69, 2.12, 21.51], [0.84, 0.86, 21.42], [0.17, 2.86, 19.54], [5.41, 6.59, 19.5], [0.86, 7.1, 29.14], [3.45, 5.86, 29.14], [2.81, 7.74, 27.31], [1.51, 5.23, 27.36], [0.87, 7.11, 25.38], [3.45, 5.86, 25.37], [2.82, 7.72, 23.46], [1.53, 5.22, 23.45], [0.86, 7.07, 21.54], [3.52, 5.81, 21.45], [2.8, 7.8, 19.76], [1.56, 5.21, 19.67], [2.16, 3.35, 29.14], [-1.73, 8.36, 29.14], [4.1, 3.98, 27.31], [-3.67, 7.73, 27.36], [2.16, 3.35, 25.38], [-1.73, 8.36, 25.37], [4.1, 3.97, 23.45], [-3.68, 7.74, 23.44], [2.22, 3.33, 21.44], [-1.73, 8.36, 21.44], [-2.24, 10.24, 19.38], [-3.67, 7.73, 19.58]], "relaxed_positions_A": [[-5.28, 5.36, 6.7], [2.18, 9.21, 6.75], [-3.13, 4.74, 6.87], [1.1, 6.92, 6.98], [-1.04, 7.45, 7.3], [0.1, 9.29, 7.78], [0.01, 11.84, 8.77], [-4.33, 4.32, 8.83], [2.15, 8.19, 9.13], [-0.01, 6.96, 9.26], [0.04, 9.59, 10.16], [-3.32, 5.22, 10.49], [-5.48, 5.62, 11.07], [-1.0, 7.9, 11.02], [2.14, 9.71, 11.39], [1.18, 7.3, 11.45], [-3.13, 5.22, 12.76], [-0.02, 9.08, 12.76], [1.16, 10.89, 13.14], [-1.18, 6.92, 13.14], [0.99, 7.33, 13.71], [2.21, 9.21, 14.04], [-4.28, 5.58, 14.91], [-0.06, 10.65, 14.99], [-0.06, 8.28, 15.32], [2.1, 6.98, 15.49], [2.24, 9.59, 16.41], [-5.38, 5.25, 16.72], [-3.18, 5.68, 17.57], [1.18, 8.0, 17.52], [-0.03, 9.82, 17.37], [-0.96, 7.49, 17.47], [3.35, 5.36, 6.7], [-2.14, 9.21, 6.75], [-0.97, 10.99, 6.87], [-3.21, 6.92, 6.98], [1.12, 1.2, 7.3], [2.26, 3.03, 7.78], [2.17, 5.59, 8.77], [4.3, 4.32, 8.83], [-2.17, 8.19, 9.13], [-4.33, 6.96, 9.26], [2.2, 3.34, 10.16], [5.31, 5.22, 10.49], [3.16, 5.62, 11.07], [1.16, 1.64, 11.02], [-2.18, 9.71, 11.39], [-3.14, 7.3, 11.45], [-0.99, 11.48, 12.75], [2.13, 2.82, 12.77], [3.3, 4.63, 13.14], [-5.49, 6.92, 13.15], [-3.33, 7.33, 13.74], [-2.13, 9.18, 14.01], [4.26, 5.59, 14.9], [2.07, 4.3, 15.01], [-4.35, 8.21, 15.46], [-2.19, 6.91, 15.54], [-2.18, 9.57, 16.36], [3.09, 5.12, 16.75], [5.23, 5.57, 17.19], [-3.18, 7.92, 17.35], [2.09, 3.45, 17.69], [-5.36, 7.22, 17.71], [-0.96, 5.36, 6.7], [0.02, 2.96, 6.75], [1.19, 4.74, 6.87], [5.42, 6.92, 6.98], [3.28, 7.45, 7.3], [-2.06, 3.03, 7.78], [-2.15, 5.59, 8.77], [-0.02, 4.32, 8.83], [-0.01, 1.93, 9.13], [4.3, 6.96, 9.26], [-2.12, 3.34, 10.16], [0.99, 5.22, 10.49], [-1.16, 5.62, 11.07], [3.32, 7.9, 11.02], [-0.02, 3.45, 11.39], [-0.98, 1.04, 11.45], [1.16, 5.23, 12.77], [-2.16, 2.82, 12.77], [-1.0, 4.63, 13.17], [3.13, 6.94, 13.12], [5.32, 7.31, 13.73], [0.03, 2.93, 14.06], [-0.02, 5.61, 14.94], [-2.17, 4.32, 15.05], [4.27, 8.21, 15.38], [0.01, 0.72, 15.54], [0.04, 3.31, 16.43], [-1.12, 5.21, 16.83], [0.95, 5.76, 17.35], [-1.02, 1.53, 17.41], [-2.15, 3.35, 17.51], [3.35, 7.14, 17.46], [-3.0, 5.85, 29.14], [-0.41, 4.6, 29.14], [-1.06, 6.48, 27.31], [-2.35, 3.98, 27.36], [-3.0, 5.85, 25.38], [-0.41, 4.6, 25.37], [-1.07, 6.49, 23.47], [-2.36, 3.98, 23.49], [-3.07, 5.89, 21.51], [-0.38, 4.59, 21.56], [-1.03, 6.35, 19.69], [-2.42, 4.03, 19.74], [-0.41, 10.85, 29.14], [2.18, 9.61, 29.14], [-4.94, 5.23, 27.31], [0.24, 8.98, 27.36], [-0.41, 10.85, 25.38], [2.18, 9.6, 25.37], [-4.97, 5.25, 23.47], [0.23, 8.98, 23.48], [-0.44, 10.84, 21.45], [2.13, 9.64, 21.55], [-5.03, 5.14, 19.57], [0.26, 8.87, 19.61], [-1.71, 2.1, 29.14], [0.88, 0.85, 29.14], [0.24, 2.73, 27.31], [5.42, 6.48, 27.36], [-1.7, 2.1, 25.38], [0.88, 0.85, 25.37], [0.26, 2.71, 23.47], [5.42, 6.47, 23.46], [-1.67, 2.12, 21.52], [0.86, 0.86, 21.45], [0.2, 2.84, 19.59], [5.44, 6.58, 19.53], [0.88, 7.1, 29.14], [3.47, 5.86, 29.14], [2.83, 7.73, 27.31], [1.53, 5.23, 27.36], [0.89, 7.1, 25.38], [3.47, 5.85, 25.37], [2.84, 7.72, 23.46], [1.54, 5.22, 23.48], [0.89, 7.07, 21.53], [3.53, 5.81, 21.46], [2.82, 7.8, 19.77], [1.59, 5.18, 19.66], [2.18, 3.35, 29.14], [-1.71, 8.36, 29.14], [4.12, 3.98, 27.31], [-3.65, 7.73, 27.36], [2.18, 3.35, 25.38], [-1.71, 8.35, 25.37], [4.13, 3.97, 23.46], [-3.65, 7.73, 23.47], [2.23, 3.33, 21.47], [-1.71, 8.36, 21.45], [-2.25, 10.24, 19.44], [-3.66, 7.73, 19.59]], "largest_force_eV_per_A": 0.019}, "run_times": ["structure search with the learned potential PET-MAD and D3 (156 atoms): 252 s on 16 vCPUs (AMD EPYC).", "r²SCAN+rVV10 relaxation of a slab in our DFT code, 5 runs (60 to 156 atoms): 57 to 587 s each on 16 vCPUs (Intel Xeon).", "r²SCAN+rVV10 single point of a slab in our DFT code, 5 runs (60 to 156 atoms): 34 to 1,041 s each on 16 vCPUs (Intel Xeon)."]}